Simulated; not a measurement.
{"formula": "PdPt2F9", "space_group": "C2", "property": "piezoelectric response", "method": {"name": "r²SCAN, from the Berry phases and stresses of strained cells, the Born charges and the vibrations at Γ, at 0 K, with those charges from Berry phases, and with the electronic permittivity in PBEsol+U (U = 3.5 eV on Pd), in its magnetic order", "program": "dft", "known_error": "In our tests of r²SCAN on three crystals like wurtzite, d₃₃ was 2 to 20% from the measured one, and a soft crystal's coefficients, or those whose electrons' and atoms' parts largely cancel, can be much further off; none of those tests was on a magnet."}, "notes": ["The coefficients are the independent ones of one domain, in Voigt's notation, with x along a and y in the plane of a and b. e is for a held strain, and d for a free crystal. Both change sign in the inverted crystal.", "The values leave out spin–orbit coupling.", "The remaining notes are on the crystal's structure and ground state.", "r²SCAN can choose the wrong magnetic order, or give one to a crystal that really has none."], "caution": "Some of these results are doubtful; see the notes after them.", "values": {"largest_longitudinal_e_C_per_m2": 0.49, "largest_longitudinal_d_pC_per_N": null, "largest_shear_d_pC_per_N": null, "size_of_hydrostatic_d_pC_per_N": null, "largest_longitudinal_g_mV_m_per_N": null, "largest_thickness_coupling_k2_percent": 3.0, "largest_shear_thickness_coupling_k2_percent": null, "largest_clamped_film_e31f_C_per_m2": 1.71, "largest_harvesting_figure_GPa": null, "e_C_per_m2": {"e14": 0.82, "e16": 0.3, "e21": 0.21, "e22": -0.04, "e23": -0.02, "e25": 0.02, "e34": -0.58, "e36": -0.41}, "d_pC_per_N": null, "elastic_constants_GPa": {"C11": 53.6, "C12": 5.2, "C13": 38.5, "C22": 25.1, "C23": 14.8, "C33": 77.6, "C44": 6.8, "C55": 42.6, "C66": 16.2, "C15": 22.4, "C25": -8.3, "C35": 9.0, "C46": -8.6}}, "structure": {"cell": {"a": 8.876, "b": 4.937, "c": 7.529, "beta": 92.91}, "sites": [["Pd", "2a", 0, 0, 0], ["Pt", "4c", 0.1709, 0.465, 0.6525], ["F", "2b", 0, 0.2999, 0.5], ["F", "4c", 0.0334, 0.6393, 0.8066], ["F", "4c", 0.1651, 0.1158, 0.2007], ["F", "4c", 0.1688, 0.7977, 0.4986], ["F", "4c", 0.1701, 0.1524, 0.8052]], "relaxed_in": "r²SCAN", "starting_structure": "a calculated one, made by putting other elements into a structure from the Materials Project or the Crystallography Open Database and relaxing it with the learned potential PET-OMat"}, "ground_state": {"method": "r²SCAN", "program": "dft", "energy_above_hull_meV_per_atom": 79, "magnetic_order": "antiferromagnetic", "kind_of_order_is_decided_in_this_method": false}, "notes_on_the_results": {"notes": ["Those differ slightly, which adds to the error of any difference between the runs, and can by itself fail a check.", "Perturbation theory here doesn't take r²SCAN with spin, so the electronic permittivity, on which k² and g rest in part, is PBEsol+U's. HSE06 gave no electronic permittivity. The response to a field didn't converge with the k-points of our usual mesh, and no finer one was run. So PBEsol stood in for HSE06, with a U of 3.5 eV on Pd. In our tests PBEsol+U's value was 8 to 34% above HSE06's in seven magnets, and 81% in one with a narrow gap, so it doesn't compare well with another crystal's in HSE06.", "Strain coefficients, for a free crystal, as calculated but too unsure to count: d₁₄ = 443, d₁₆ = 255, d₂₁ = 8.2, d₂₂ = −2.4, d₂₃ = −3.4, d₂₅ = −3.6, d₃₄ = −361 and d₃₆ = −218 pC/N.", "The longitudinal e is largest in size along (x, y, z) = (−0.16, 0.59, 0.79), at −0.49 C/m². Of that, +0.46 comes from the electrons with the atoms held, and −0.95 from the atoms' shifts, to which the vibration at 53 cm⁻¹ (56% F, 34% Pt and 10% Pd, by kinetic energy) gives −0.97.", "A plate's most nearly longitudinal thickness vibration has a coupling k² of up to 3.0%, with the plate's normal along (x, y, z) = (0.69, 0.72, 0.07). Along it, the static permittivity with the cell held is 13.8, and the stiffness against stretching is 38 GPa. A shear thickness vibration's k² is too unsure to count as a result, since a small error in the forces would change it by more than a quarter.", "In a film that its substrate holds in the plane, the transverse coefficient e₃₁,f, which is the charge on its faces for a stretch in the plane, is up to 1.71 C/m² in size, with the film's normal along (x, y, z) = (−0.38, 0.59, 0.71). With that normal, e₃₁,f is +1.71 C/m² for a stretch along (x, y, z) = (0.51, −0.51, 0.70), against −0.14 for one across that. Of the +1.71, +0.19 comes from the electrons with the atoms held, and +1.52 from the atoms' shifts, to which the vibration at 53 cm⁻¹ (56% F, 34% Pt and 10% Pd, by kinetic energy) gives +1.80. Its square over the permittivity is too unsure to count as a result, since a small error in the forces would change that by more than a quarter.", "The strain coefficients d are too unsure to count one by one, since together they would change by more than a quarter with C₁₁, C₂₂, … C₆₆ each 1 GPa stiffer and the vibrations stiffer by their likely error. Most of that change comes from the elastic constants. So stiffened, the largest longitudinal d would be 44.4 pC/N, a plate's largest voltage coefficient g would be 257 mV m/N and the largest shear coefficient would be 211 pC/N. The hydrostatic coefficient is too unsure to count as a result, since a small error in the forces would change it by more than a quarter. For a field along the polar axis, in whichever sense gives the larger result, the least of the three principal strain coefficients is −3.6 pC/N.", "Those oversensitive figures came out as follows: the shear k² 26.0%, e₃₁,f²/ε 12.5 GPa, the largest longitudinal d 148.1 pC/N, a plate's largest g 520.2 mV m/N, the largest shear coefficient 658.9 pC/N and the hydrostatic coefficient 2.4 pC/N.", "For comparison, the crystal was relaxed again and calculated wholly in PBEsol, with a U of 3.5 eV on Pd. Its volume there is 0.9% larger. Its gap on the k-mesh is then 1.05 eV. That gives a largest longitudinal e of 0.44 C/m² and d of 122 pC/N, though a small error in the forces would change that d by more than a quarter. That relaxation, and any run in PBEsol with phonons or Berry phases, count in this record's times, but not in its values.", "The remaining notes are on the crystal's structure and ground state.", "The crystal's relaxation began in space group P321 with 12 atoms in the primitive cell, and didn't keep that symmetry.", "The magnetic order is undecided, since the states that were compared may fill their orbitals differently.", "Against the structure on which the magnetic orders were first compared, the lowest one's relaxation strains the crystal by up to 4.7% and shifts atoms by up to 0.24 Å.", "Without a U, the gap in r²SCAN of a compound with moments on an open d shell can be several times too narrow."]}, "run_times": {"this_property": ["r²SCAN finite-difference Γ-point phonons with their ground state (24 atoms, 120 k-points, spin-polarised): 20 min on 16 vCPUs (AMD EPYC).", "r²SCAN single point with Berry-phase polarisation, 46 runs (24 atoms, spin-polarised): from 44 s to 2.9 min (both of those: 320 k-points) on 16 vCPUs (AMD EPYC), summing to 96 min.", "HSE06 single point (24 atoms, 24 k-points, spin-polarised): 56 s on 16 vCPUs (AMD EPYC).", "HSE06 DFPT permittivity and Born charges with their ground state (24 atoms, 24 k-points, spin-polarised): 82 min on 32 vCPUs (AMD EPYC).", "PBEsol+U single point, 6 runs (24 atoms, spin-polarised): from 11 s (16 k-points, light settings) to 32 s (36 k-points) on 4 vCPUs (AMD EPYC), summing to 1.8 min.", "PBEsol+U single point, 2 runs (24 atoms, 120 k-points, spin-polarised): 19 to 23 s each on 16 vCPUs (AMD EPYC).", "PBEsol+U search for the lowest filling of the orbitals, 3 runs (24 atoms, 9 k-points, spin-polarised, light settings): 8 to 63 s each on 4 vCPUs (AMD EPYC), summing to 82 s.", "PBEsol+U single point with band energies, 4 runs (24 atoms, 120 k-points, spin-polarised): from 23 s (bands at 14 k-points) to 56 s (bands at 113 k-points) on 16 vCPUs (AMD EPYC), summing to 2.5 min.", "PBEsol+U DFPT permittivity and Born charges with their ground state (24 atoms, 120 k-points, further k-points of its own for the field's response, spin-polarised): 94 s on 16 vCPUs (AMD EPYC).", "r²SCAN finite-difference Γ-point phonons with their ground state (24 atoms, 480 k-points, spin-polarised): 4.2 h on 16 vCPUs (AMD EPYC).", "PBEsol+U relaxation (24 atoms, 60 k-points, spin-polarised, 8 steps): 25 s on 16 vCPUs (AMD EPYC).", "PBEsol+U DFPT Γ-point phonons, permittivity and Born charges with their ground state (24 atoms, 64 k-points, further k-points of its own for the field's response, spin-polarised): 2.5 min on 16 vCPUs (AMD EPYC).", "PBEsol+U single point with Berry-phase polarisation, 9 runs (24 atoms, 196 k-points, spin-polarised): 20 to 60 s each on 16 vCPUs (AMD EPYC), summing to 5.7 min.", "Together these used 145 vCPU-hours."]}}